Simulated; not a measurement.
{"series": "Scattering at the faces of RuAl (CsCl type), flat and bare", "what_changes": "the face", "about": "These values are gathered from the members' own records, and the series may have further members that aren't given here. A pair of members is compared in the methods that have both. The methods disagree on it if two put it in opposite orders, each by more than any stated margin, and it's otherwise too close to tell if one is within that margin. Signs are counted likewise. A percentage is null where the mean size is within the margin. Agreement between methods doesn't show that they're right.", "quantities": [{"quantity": "drift_lost", "methods_and_checks": ["Plane-wave PAW DFT in the DFT code gave the probabilities with which the face reflects each Bloch state at the Fermi level of a half-infinite crystal into each other one. Boltzmann's equation then gave what that costs a current along the face, with the crystal's own band velocities and one mean free path for all states. Nothing is fitted. Each face is flat, and was relaxed in r²SCAN in its smallest repeat. All methods share those structures. Faces and their endings were chosen by their geometry, and not by their energies. drift_lost is 0 for a face that keeps every electron's velocity along it, and 1 for a diffuse one, and it passes 1 where electrons are turned back. One minus it is the specularity that gives a thick film the same resistivity under Fuchs' boundary condition on this crystal's own Fermi surface. That isn't the one that the free-electron formula would fit, nor the share that keeps its wavevector. The added resistivity times the thickness is for one such face on a film that is much thicker than the mean free path, and doesn't depend on that path. Both are means over the current's directions in the face, unless one is named. A point defect's cross-section is the rise in drift_lost over the flat bare face's, times the area for each defect. The atoms are frozen. Left out are roughness on scales beyond the cell, any conduction by surface states or by a covering layer itself, collisions while an electron lingers at the face, and a thin film's own quantised bands. This method missed its lab check. The main method differed from 14 measured rises in resistivity of thin single-crystal films, of 6 elemental metals, by a factor of 1.8 on average (all too low), with a guessed roughness or cover and the other face diffuse. In the one magnet it was over fourfold too low. It differed from 12 measured effects of covering or roughening a face by a factor of 2.0 on average, and on differences between one metal's covers did hardly better than predicting none. Nearly all of those measurements are from one laboratory. No compound has a firm check. Earlier calculations of scattering at faces missed too. For adsorbates in eight small cells, a cutoff of 570 eV, a thicker slab and a denser self-consistent mesh each moved drift_lost by at most 1.5%, four times the summed k-points by at most 3% (but one bare face's by 7%), and a deeper and finer relaxation by at most 6%. Cells 1.5 times as wide moved it by at most 3% for four rough faces and by +13% for an oxidised one, and raised four lone adsorbates' cross-sections by 0 to 23%. A smearing of 0.2 eV can itself change a face's reflections. Quantum wave packets, in tight-binding models fitted to DFT, were run on wide unrelaxed films 4 to 10 nm thick, with a lifetime of 15 fs. Their rise over the bulk's resistivity was the following multiple of this model's for the same finite film: 1.07 to 1.4 for rough Cu(111) and Cu(100), 1.4 to 1.6 for rough Rh(111), 1.6 to 2.4 for rough Mo(100), 0.8 to 0.9 for flat Cu(111), 1.2 to 1.3 for flat Rh(111), and 1.6 to 1.9 for flat Mo(100). On flat Cu(100) they gave a rise of 2 to 4%, where this model gives under 0.5%."], "members": [{"member": "RuAl(100), ending in Al", "r²SCAN": 0.014, "PBEsol": 0.014, "LAK": 0.016}, {"member": "RuAl(100), ending in Ru", "note": "Its values are averaged over the thermal window at 300 K, and aren't the Fermi level's alone. With one lifetime in place of one path, its drift_lost in r²SCAN is 0.03.", "r²SCAN": 0.037, "PBEsol": 0.04, "LAK": 0.031}, {"member": "RuAl(110)", "r²SCAN": 0.417, "PBEsol": 0.419, "LAK": 0.407}, {"member": "RuAl(111), ending in Al", "r²SCAN": 0.66, "PBEsol": 0.688, "LAK": 0.637}, {"member": "RuAl(111), ending in Ru", "note": "Its own record has a doubt.", "r²SCAN": 0.807, "PBEsol": 0.82, "LAK": 0.784}, {"member": "RuAl(210), ending in Al", "r²SCAN": 0.568, "PBEsol": 0.575, "LAK": 0.567}, {"member": "RuAl(210), ending in Ru", "r²SCAN": 0.703, "PBEsol": 0.726, "LAK": 0.681}, {"member": "RuAl(211)", "r²SCAN": 0.778, "PBEsol": 0.783, "LAK": 0.759}], "agreement": {"margin": 0.02, "all methods": {"on_each_member's_sign": {"agree": 7, "disagree": 0, "too_close_to_tell": 1}, "on_each_pair's_order": {"agree": 27, "disagree": 0, "too_close_to_tell": 1}}, "PBEsol against r²SCAN": {"on_each_member's_sign": {"agree": 7, "disagree": 0, "too_close_to_tell": 1}, "on_each_pair's_order": {"agree": 28, "disagree": 0}, "mean_difference": 0.0101, "mean_absolute_difference_as_percent_of_the_mean_size": 2.0, "mean_absolute_difference_in_changes_between_members_as_percent_of_their_mean_size": 3.3}, "LAK against r²SCAN": {"on_each_member's_sign": {"agree": 7, "disagree": 0, "too_close_to_tell": 1}, "on_each_pair's_order": {"agree": 27, "disagree": 0, "too_close_to_tell": 1}, "mean_difference": -0.0127, "mean_absolute_difference_as_percent_of_the_mean_size": 2.7, "mean_absolute_difference_in_changes_between_members_as_percent_of_their_mean_size": 3.4}}}, {"quantity": "one face's added resistivity times the film's thickness, in µΩ cm nm", "methods_and_checks": ["Plane-wave PAW DFT in the DFT code gave the probabilities with which the face reflects each Bloch state at the Fermi level of a half-infinite crystal into each other one. Boltzmann's equation then gave what that costs a current along the face, with the crystal's own band velocities and one mean free path for all states. Nothing is fitted. Each face is flat, and was relaxed in r²SCAN in its smallest repeat. All methods share those structures. Faces and their endings were chosen by their geometry, and not by their energies. drift_lost is 0 for a face that keeps every electron's velocity along it, and 1 for a diffuse one, and it passes 1 where electrons are turned back. One minus it is the specularity that gives a thick film the same resistivity under Fuchs' boundary condition on this crystal's own Fermi surface. That isn't the one that the free-electron formula would fit, nor the share that keeps its wavevector. The added resistivity times the thickness is for one such face on a film that is much thicker than the mean free path, and doesn't depend on that path. Both are means over the current's directions in the face, unless one is named. A point defect's cross-section is the rise in drift_lost over the flat bare face's, times the area for each defect. The atoms are frozen. Left out are roughness on scales beyond the cell, any conduction by surface states or by a covering layer itself, collisions while an electron lingers at the face, and a thin film's own quantised bands. This method missed its lab check. The main method differed from 14 measured rises in resistivity of thin single-crystal films, of 6 elemental metals, by a factor of 1.8 on average (all too low), with a guessed roughness or cover and the other face diffuse. In the one magnet it was over fourfold too low. It differed from 12 measured effects of covering or roughening a face by a factor of 2.0 on average, and on differences between one metal's covers did hardly better than predicting none. Nearly all of those measurements are from one laboratory. No compound has a firm check. Earlier calculations of scattering at faces missed too. For adsorbates in eight small cells, a cutoff of 570 eV, a thicker slab and a denser self-consistent mesh each moved drift_lost by at most 1.5%, four times the summed k-points by at most 3% (but one bare face's by 7%), and a deeper and finer relaxation by at most 6%. Cells 1.5 times as wide moved it by at most 3% for four rough faces and by +13% for an oxidised one, and raised four lone adsorbates' cross-sections by 0 to 23%. A smearing of 0.2 eV can itself change a face's reflections. Quantum wave packets, in tight-binding models fitted to DFT, were run on wide unrelaxed films 4 to 10 nm thick, with a lifetime of 15 fs. Their rise over the bulk's resistivity was the following multiple of this model's for the same finite film: 1.07 to 1.4 for rough Cu(111) and Cu(100), 1.4 to 1.6 for rough Rh(111), 1.6 to 2.4 for rough Mo(100), 0.8 to 0.9 for flat Cu(111), 1.2 to 1.3 for flat Rh(111), and 1.6 to 1.9 for flat Mo(100). On flat Cu(100) they gave a rise of 2 to 4%, where this model gives under 0.5%."], "members": [{"member": "RuAl(100), ending in Al", "r²SCAN": 0.12, "PBEsol": 0.12, "LAK": 0.13}, {"member": "RuAl(100), ending in Ru", "note": "Its values are averaged over the thermal window at 300 K, and aren't the Fermi level's alone. With one lifetime in place of one path, its drift_lost in r²SCAN is 0.03.", "r²SCAN": 0.31, "PBEsol": 0.34, "LAK": 0.26}, {"member": "RuAl(110)", "r²SCAN": 4.55, "PBEsol": 4.56, "LAK": 4.46}, {"member": "RuAl(111), ending in Al", "r²SCAN": 7.67, "PBEsol": 7.9, "LAK": 7.49}, {"member": "RuAl(111), ending in Ru", "note": "Its own record has a doubt.", "r²SCAN": 9.39, "PBEsol": 9.42, "LAK": 9.22}, {"member": "RuAl(210), ending in Al", "r²SCAN": 5.74, "PBEsol": 5.81, "LAK": 5.73}, {"member": "RuAl(210), ending in Ru", "r²SCAN": 7.1, "PBEsol": 7.34, "LAK": 6.88}, {"member": "RuAl(211)", "r²SCAN": 8.53, "PBEsol": 8.53, "LAK": 8.38}], "agreement": {"margin": 0.3, "all methods": {"on_each_member's_sign": {"agree": 6, "disagree": 0, "too_close_to_tell": 2}, "on_each_pair's_order": {"agree": 27, "disagree": 0, "too_close_to_tell": 1}}, "PBEsol against r²SCAN": {"on_each_member's_sign": {"agree": 7, "disagree": 0, "too_close_to_tell": 1}, "on_each_pair's_order": {"agree": 27, "disagree": 0, "too_close_to_tell": 1}, "mean_difference": 0.0762, "mean_absolute_difference_as_percent_of_the_mean_size": 1.4, "mean_absolute_difference_in_changes_between_members_as_percent_of_their_mean_size": 2.6}, "LAK against r²SCAN": {"on_each_member's_sign": {"agree": 6, "disagree": 0, "too_close_to_tell": 2}, "on_each_pair's_order": {"agree": 27, "disagree": 0, "too_close_to_tell": 1}, "mean_difference": -0.107, "mean_absolute_difference_as_percent_of_the_mean_size": 2.0, "mean_absolute_difference_in_changes_between_members_as_percent_of_their_mean_size": 2.5}}}]}